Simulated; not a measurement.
{"formula": "Sn3B4O9", "space_group": "P2_1/c", "property": "orbital make-up of the electronic states", "method": {"name": "r²SCAN, with Löwdin's projections of the states", "program": "our DFT code", "known_error": "In our tests on 61 crystals, our DFT code and VASP agreed within 0.05 eV on a centre and 1 point on a share nine times in ten, but another choice of orbitals often changes a share by 10 to 60% of itself, and typically moves a centre by 0.1 eV, or by 0.3 for an early metal's d and 0.7 for a metal's p."}, "notes": ["Our DFT code projects the states on free atoms' orbitals, made orthogonal by Löwdin's method, and our own script averages over energy, so counts and shares are approximate.", "A shell's centre is the mean energy of the middle 80% of its filled states, over all its element's atoms, and its marks are the means around their 10% and 90% points. Its count includes its share of the bonds, so a formally empty shell has one too.", "What a shell has below the lowest energy that is counted, as in the 2s bands of N, O and F, is left out, so its count can be short.", "Energies are from the valence-band top, and states are counted down to −12 eV, or −17 for Sn 5s. A shell may have gaps between its marks, so its centre is a mean and needn't be a level. Weight in a distant band can pull a mark far out, and the centre too.", "The shares of the highest filled and the lowest empty state are means over any states that are degenerate with them. Those within 0.3 eV can differ, since a flatter band nearby can outweigh that state.", "The rest of the states lies in shells that aren't named, such as most elements' outer s, or in no orbital, as between the atoms.", "These states are calculated without spin–orbit coupling, which would split Sn 5p.", "The remaining notes are on the crystal's structure and ground state.", "The gap in r²SCAN is typically 20 to 30% too narrow, by our tests."], "structure": {"cell": {"a": 7.689, "b": 12.157, "c": 10.762, "beta": 122.63}, "sites": [["Sn", "4e", 0.0258, 0.1465, 0.3688], ["Sn", "4e", 0.2985, 0.1126, 0.8426], ["Sn", "4e", 0.3503, 0.6676, 0.9501], ["B", "4e", 0.0415, 0.2107, 0.1126], ["B", "4e", 0.2427, 0.0415, 0.1538], ["B", "4e", 0.2967, 0.6733, 0.6441], ["B", "4e", 0.3793, 0.2196, 0.1251], ["O", "4e", 0.0475, 0.7423, 0.8078], ["O", "4e", 0.0828, 0.0951, 0.151], ["O", "4e", 0.0926, 0.7294, 0.548], ["O", "4e", 0.2402, 0.2305, 0.6647], ["O", "4e", 0.2677, 0.5667, 0.6882], ["O", "4e", 0.3027, 0.2481, 0.4699], ["O", "4e", 0.378, 0.0995, 0.1328], ["O", "4e", 0.4014, 0.6761, 0.5663], ["O", "4e", 0.4068, 0.7388, 0.7863]], "relaxed_in": "r²SCAN", "starting_structure": "a calculated one from the Open Quantum Materials Database"}, "values": {"filled_shells": {"Sn 5s": {"electrons_per_atom": 1.6, "centre_eV": -4.04, "lower_mark_eV": -8.2, "upper_mark_eV": -0.5}, "Sn 5p": {"electrons_per_atom": 1.1, "centre_eV": -3.06, "lower_mark_eV": -6.5, "upper_mark_eV": -0.7}, "B 2p": {"electrons_per_atom": 1.1, "centre_eV": -6.71, "lower_mark_eV": -9.0, "upper_mark_eV": -3.8}, "O 2p": {"electrons_per_atom": 4.9, "centre_eV": -4.51, "lower_mark_eV": -8.6, "upper_mark_eV": -1.9}}, "shares_within_0.3_eV_of_the_valence_band_top_percent": {"Sn 5s": 40, "O 2p": 37, "Sn 5p": 20, "B 2p": 1, "the rest": 2}, "shares_within_0.3_eV_of_the_conduction_band_bottom_percent": {"Sn 5p": 73, "O 2p": 9, "Sn 5s": 4, "B 2p": 2, "the rest": 13}, "shares_of_the_highest_filled_state_percent": {"O 2p": 40, "Sn 5s": 38, "Sn 5p": 20, "the rest": 1}, "shares_of_the_lowest_empty_state_percent": {"Sn 5p": 73, "O 2p": 9, "Sn 5s": 3, "B 2p": 2, "the rest": 14}}, "ground_state": {"method": "r²SCAN", "program": "our DFT code", "energy_above_hull_meV_per_atom": 0, "magnetic_order": "none"}, "run_times": {"this_property": ["Our DFT code, r²SCAN single point with density of states (64 atoms, 36 k-points, 240-point k-mesh for the density of states): 4.6 min on 16 vCPUs (AMD EPYC)."]}}